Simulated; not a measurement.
{"formula": "Sr2MoO5", "space_group": "C2/m", "property": "spin–orbit splittings at the band edges", "method": {"name": "r²SCAN with spin–orbit coupling", "program": "dft", "known_error": "In our tests on 11 semiconductors with no atom heavier than tellurium, r²SCAN's split-off energies were typically 5% under the measured ones (in Carrier and Wei, arXiv:cond-mat/0403409), while its gaps are usually too narrow, and its spin splittings have had only one test against measurement (Sakano et al., arXiv:1205.3005)."}, "notes": ["The bands, and so the gap, were made self-consistent with spin–orbit coupling, with no atom moved.", "The crystal has an inversion, which with time reversal keeps every level twofold, so no band's spins are split.", "Coordinates of k are in the reciprocal axes of the conventional cell.", "The remaining notes are on the crystal's structure and ground state.", "The gap in r²SCAN is typically 20 to 30% too narrow, by our tests."], "structure": {"cell": {"a": 12.804, "b": 6.068, "c": 7.464, "beta": 108.53}, "sites": [["Sr", "4i", 0.015, 0, 0.7727], ["Sr", "4i", 0.3548, 0, 0.9029], ["Mo", "4i", 0.3154, 0, 0.3677], ["O", "4g", 0, 0.2458, 0], ["O", "4i", 0.1859, 0, 0.4019], ["O", "4i", 0.4146, 0, 0.5932], ["O", "8j", 0.1757, 0.2664, 0.7727]], "relaxed_in": "r²SCAN", "starting_structure": "a calculated one from the Open Quantum Materials Database"}, "values": {"r²SCAN_gap_without_the_coupling_eV": 2.65, "r²SCAN_gap_with_the_coupling_eV": 2.65, "valence_top_at": "zone-boundary point k = (1, 0, −0.5)", "conduction_bottom_at": "zone-boundary point k = (1, 0, −0.5)", "valence_spin_splitting_meV": 0, "valence_spin_splitting_coefficient_α_eV_Å": 0, "conduction_spin_splitting_meV": 0, "conduction_spin_splitting_coefficient_α_eV_Å": 0}, "ground_state": {"method": "r²SCAN", "program": "dft", "energy_above_hull_meV_per_atom": 93, "magnetic_order": "none"}, "notes_on_the_results": {"notes": ["Without the coupling, neither edge is a threefold level that lies clear of the other bands, so no split-off energy is given."]}, "run_times": {"this_property": ["r²SCAN+SOC single point with band energies (16 atoms, 36 k-points, with a search for the band edges over many further k-points): 15 s on 16 vCPUs (AMD EPYC)."]}}